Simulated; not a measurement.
{"material": "amorphous Sn₆₀In₂₆Ga₁₄ oxide", "family": "amorphous oxide semiconductors", "design": {"base": "Sn", "second": "In", "second_percent": 26, "third": "Ga", "third_percent": 14, "fourth": null, "fourth_percent": 0}, "nominal_atomic_percent": {"Ga": 5.0, "In": 9.29, "O": 64.29, "Sn": 21.43}, "method": "One cell of this glass, which learned potentials quenched from the melt and DFT then relaxed. One cell's values scatter about the glass's. Springs kept the hot anions from pairing. So fast a quench leaves more disorder than a real glass has, and the composition may really crystallise or unmix. VASP then calculated the cells in r²SCAN+rVV10 at one k-point, without spin. A cell counts as relaxed if no force is over 0.15 eV/Å. A learned potential proposes how the ions follow a strain or a field, and directions in which it slides are pinned. That can leave one cell's modulus a fifth too high. The moduli are Voigt's averages, an upper bound. Neighbours are counted within 1.32 times the cation's usual distance to its three nearest anions, and their means are over the cations. The mean bond length averages each kind of bond's median. The formation energy is from the elements' crystals and molecules, whose runs had their own cutoff and k-meshes, with no correction. The electrons' responses are plain r²SCAN's. ε∞ is from our DFT code, by perturbation theory on a 3×3×3 mesh, with the cells as VASP had relaxed them. The ions' part of κ is VASP's, with Born charges from a finite field at one k-point. The spectrum is VASP's, of independent electrons on a 3×3×3 mesh, with the empty bands raised by HSE06's shift. Tauc's line is fitted where α is 30,000 to 200,000 per cm, and no gap is given where it ends well below the cells' lowest transitions. The index is at 633 nm, from our DFT code's ε∞, with that spectrum's dispersion.", "check_against_measurements": {"summary": "Against measurements on dense films and bulk glasses of oxides and oxynitrides, this method's mean error, and its root-mean-square error in a change, were: density 1% low and 5% (45 cases); Young's modulus 18% low and 21% (29 cases); index 1% high and 3% (34 cases); dielectric constant κ 3% low and 37% (76 cases); Tauc gap 13% low and 23% (31 cases, and 1 with no value). Over amorphous materials of all sorts, they were 1% high and 2% for 50 bond lengths, and 1% high and 13% for 53 coordination numbers. No formation energy or thermal conductivity was compared. Those cases had ε∞ from VASP's finite field at one k-point, so the index and κ with our DFT code's ε∞ haven't been compared with measurements.", "properties": {"density": {"bar": "met", "least_change_taken_as_resolved": "12%"}, "Young's modulus": {"bar": "missed, with an error in a change of 21% (23% among films), against a bar of 11% and 64% for predicting no change", "least_change_taken_as_resolved": "26%"}, "refractive index": {"bar": "missed, with an error in a change of 4.1% among films, against a bar of 3.5% and 19% for predicting no change", "least_change_taken_as_resolved": "7%"}, "dielectric constant κ": {"bar": "missed, with an error in a change of 37% (45% among films), against a bar of 15% and 90% for predicting no change", "least_change_taken_as_resolved": "57%"}, "mean bond length": {"bar": "missed, with an error in a change of 2.7% among films, against a bar of 2% and 22% for predicting no change", "least_change_taken_as_resolved": "4%"}, "mean coordination number": {"bar": "missed, with an error in a change of 13% (15% among films), against a bar of 10% and 69% for predicting no change", "least_change_taken_as_resolved": "17%"}}}, "atoms_in_the_cell": {"Ga": 5, "In": 9, "O": 63, "Sn": 21}, "density_g_per_cm3": 6.557, "youngs_modulus_gpa": 128.573, "mean_coordination": 5.714, "mean_bond_length_angstrom": 2.074, "formation_energy_ev_per_atom": -1.797, "static_dielectric_constant": 14.791, "refractive_index": 2.127, "bulk_modulus_gpa": 126.523, "shear_modulus_gpa": 48.313, "electronic_dielectric_constant": 4.294, "hse06_gap_between_levels_at_gamma_ev": 2.39, "failures": [], "structure_from_the_learned_potential": {"cubic_cell_side_angstrom": 10.747, "positions_angstrom": {"Ga": [[2.62, 9.26, 3.627], [10.666, 6.283, 5.716], [4.832, 10.593, 10.296], [9.414, 5.002, 3.663], [8.663, 1.833, 4.144]], "In": [[6.397, 2.544, 10.079], [5.937, 10.106, 4.226], [1.564, 6.273, 2.266], [3.02, 8.857, 6.73], [3.497, 2.849, 7.514], [5.679, 3.166, 5.304], [4.975, 4.553, 2.456], [3.454, 6.043, 5.275], [1.861, 3.68, 4.29]], "O": [[10.101, 8.388, 9.998], [1.432, 5.303, 5.637], [3.612, 3.835, 5.702], [3.009, 7.939, 2.278], [2.458, 6.082, 0.235], [6.277, 4.155, 0.631], [7.345, 0.806, 3.385], [7.97, 7.729, 0.798], [3.292, 0.814, 0.093], [4.567, 9.923, 5.896], [6.57, 4.759, 7.118], [8.174, 8.453, 4.179], [0.489, 2.272, 5.094], [1.867, 1.613, 7.909], [10.537, 8.063, 6.146], [4.482, 7.057, 6.726], [7.971, 6.143, 2.936], [0.322, 4.355, 2.675], [0.283, 0.422, 10.394], [6.273, 8.747, 8.477], [5.535, 6.377, 1.494], [4.699, 3.305, 9.139], [7.47, 6.518, 9.342], [3.787, 10.07, 8.58], [10.438, 6.625, 3.801], [8.028, 2.829, 8.808], [7.748, 2.604, 5.595], [10.428, 6.139, 8.081], [9.005, 8.958, 7.898], [5.376, 7.951, 3.999], [5.045, 2.63, 3.331], [5.685, 5.164, 4.417], [8.189, 10.451, 10.298], [4.689, 8.803, 0.083], [3.66, 3.495, 1.129], [9.791, 0.133, 5.07], [4.09, 10.387, 3.005], [9.183, 5.046, 0.649], [9.982, 1.563, 2.626], [0.158, 7.588, 1.547], [4.611, 6.254, 9.401], [2.279, 4.277, 8.784], [6.524, 9.434, 2.177], [10.657, 3.04, 10.299], [2.148, 7.526, 8.218], [2.492, 7.961, 4.937], [5.113, 1.737, 6.726], [1.291, 10.012, 2.468], [7.374, 7.37, 6.37], [3.044, 5.224, 3.326], [9.369, 9.775, 1.931], [8.373, 1.961, 0.563], [1.947, 9.146, 10.414], [6.014, 0.666, 9.147], [1.797, 10.627, 5.09], [10.256, 3.469, 7.448], [9.675, 0.802, 7.718], [7.148, 10.393, 5.994], [9.102, 5.194, 5.527], [5.723, 1.014, 0.906], [1.171, 9.888, 7.7], [8.508, 3.498, 3.124], [2.226, 2.012, 2.957]], "Sn": [[9.159, 7.821, 2.528], [9.737, 3.286, 1.437], [3.944, 1.54, 2.001], [2.041, 0.171, 9.341], [0.326, 4.463, 8.903], [7.356, 5.821, 0.558], [0.504, 0.801, 6.54], [8.766, 9.211, 5.948], [6.08, 6.671, 7.844], [9.376, 1.413, 9.534], [3.672, 4.598, 10.222], [3.224, 7.67, 9.923], [0.748, 0.789, 3.617], [8.028, 8.547, 9.612], [0.277, 9.435, 0.765], [8.364, 3.858, 7.026], [6.878, 6.763, 4.576], [5.684, 10.594, 7.383], [0.153, 8.121, 8.19], [7.666, 0.193, 1.497], [4.967, 8.215, 2.01]]}}, "structure_relaxed_by_dft": {"cubic_cell_side_angstrom": 10.733, "positions_angstrom": {"Ga": [[2.611, 9.263, 3.649], [10.655, 6.273, 5.735], [4.836, 10.568, 10.281], [9.418, 5.004, 3.661], [8.642, 1.854, 4.122]], "In": [[6.384, 2.543, 10.073], [5.936, 10.087, 4.224], [1.558, 6.283, 2.29], [3.023, 8.822, 6.735], [3.492, 2.868, 7.508], [5.668, 3.146, 5.29], [4.985, 4.537, 2.445], [3.458, 6.03, 5.255], [1.876, 3.664, 4.27]], "O": [[10.089, 8.385, 9.981], [1.432, 5.286, 5.612], [3.614, 3.831, 5.689], [2.997, 7.934, 2.287], [2.447, 6.082, 0.252], [6.301, 4.139, 0.658], [7.331, 0.802, 3.386], [7.956, 7.729, 0.793], [3.288, 0.82, 0.089], [4.569, 9.885, 5.882], [6.552, 4.754, 7.11], [8.169, 8.44, 4.177], [0.495, 2.277, 5.093], [1.877, 1.614, 7.895], [10.532, 8.072, 6.132], [4.461, 7.033, 6.73], [7.971, 6.133, 2.899], [0.318, 4.356, 2.66], [0.277, 0.418, 10.373], [6.254, 8.735, 8.472], [5.524, 6.369, 1.479], [4.697, 3.323, 9.13], [7.466, 6.499, 9.324], [3.781, 10.043, 8.573], [10.434, 6.639, 3.8], [8.013, 2.814, 8.791], [7.741, 2.607, 5.588], [10.414, 6.141, 8.045], [8.985, 8.958, 7.886], [5.383, 7.913, 4.004], [5.032, 2.609, 3.325], [5.706, 5.134, 4.399], [8.175, 10.439, 10.281], [4.687, 8.783, 0.095], [3.661, 3.481, 1.119], [9.792, 0.129, 5.057], [4.088, 10.372, 3.005], [9.177, 5.02, 0.561], [9.965, 1.573, 2.62], [0.145, 7.565, 1.523], [4.605, 6.249, 9.396], [2.245, 4.26, 8.796], [6.519, 9.41, 2.177], [10.651, 3.016, 10.284], [2.134, 7.505, 8.227], [2.483, 7.937, 4.942], [5.09, 1.724, 6.714], [1.274, 9.995, 2.472], [7.358, 7.37, 6.367], [3.055, 5.214, 3.309], [9.355, 9.775, 1.931], [8.358, 1.958, 0.57], [1.95, 9.142, 10.412], [6.013, 0.672, 9.13], [1.809, 10.614, 5.082], [10.244, 3.483, 7.436], [9.669, 0.811, 7.697], [7.147, 10.394, 5.994], [9.06, 5.207, 5.518], [5.715, 1.007, 0.913], [1.17, 9.88, 7.697], [8.484, 3.512, 3.1], [2.21, 1.997, 2.94]], "Sn": [[9.146, 7.819, 2.521], [9.725, 3.288, 1.424], [3.933, 1.528, 1.996], [2.041, 0.179, 9.332], [0.292, 4.473, 8.918], [7.353, 5.82, 0.554], [0.518, 0.808, 6.533], [8.76, 9.213, 5.939], [6.068, 6.665, 7.838], [9.352, 1.395, 9.524], [3.65, 4.601, 10.212], [3.217, 7.662, 9.922], [0.731, 0.785, 3.617], [8.014, 8.538, 9.595], [0.277, 9.423, 0.765], [8.344, 3.856, 7.023], [6.896, 6.73, 4.576], [5.671, 10.582, 7.371], [0.152, 8.124, 8.176], [7.651, 0.195, 1.499], [4.956, 8.196, 2.023]]}}, "run_times": ["r²SCAN response to a field in our DFT code, 4 runs (98 atoms): 25 to 28 s each on one H100."]}